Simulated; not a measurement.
{"formula": "KNaReH9", "space_group": "Pnma", "property": "Bader charges", "method": {"name": "r²SCAN, with Bader's analysis of the density", "program": "our DFT code", "known_error": "In our tests on over 100 crystals, our DFT code's and VASP's mean charges of an element differed by 0.01 e in the median, and by about 0.3 e at most, in perchlorates, where our DFT code's match a calculation with all the electrons."}, "notes": ["Sites are numbered by element in the order of the structure's list, and are given only where an element's atoms differ by 0.05 e or more.", "A Bader charge is not an oxidation state: in a salt it's usually smaller, and in an alloy it also counts how the atoms share the space.", "Our own script averages the atoms' charges, and gives any maximum of the density on a bond between two like atoms of a non-metal or metalloid to those atoms.", "The values leave out spin–orbit coupling.", "The remaining notes are on the crystal's structure and ground state.", "The gap in r²SCAN is typically 20 to 30% too narrow, by our tests.", "With spin–orbit coupling a gap in r²SCAN is usually too narrow, so it needn't be nearer the real one than the gap without."], "values": {"mean_charges_e": {"K": 0.85, "Na": 0.87, "Re": 1.21, "H": -0.33}, "charges_of_unlike_sites_e": {"H1": -0.26, "H2": -0.3, "H3": -0.25, "H4": -0.37, "H5": -0.35, "H6": -0.34}, "mean_basin_volumes_Å3": {"K": 20.8, "Na": 9.5, "Re": 13.4, "H": 8.9}}, "structure": {"cell": {"a": 9.122, "b": 5.386, "c": 10.078}, "sites": [["K", "4c", 0.0313, 0.25, 0.1734], ["Na", "4c", 0.1337, 0.25, 0.5748], ["Re", "4c", 0.2698, 0.25, 0.8826], ["H", "4c", 0.088, 0.25, 0.8667], ["H", "4c", 0.3383, 0.25, 0.0372], ["H", "4c", 0.3752, 0.25, 0.7484], ["H", "8d", 0.0973, 0.5299, 0.394], ["H", "8d", 0.1909, 0.0212, 0.9737], ["H", "8d", 0.2172, 0.0283, 0.7732]], "relaxed_in": "r²SCAN", "starting_structure": "a calculated one from the Materials Project"}, "ground_state": {"method": "r²SCAN", "program": "our DFT code", "energy_above_hull_meV_per_atom": 0, "magnetic_order": "none"}, "run_times": {"this_property": ["Our DFT code, r²SCAN single point with Bader charges (48 atoms, 90 k-points): 16 s on 16 vCPUs (AMD EPYC)."]}}